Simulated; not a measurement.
{"formula": "Sr2VO(PO4)2", "space_group": "Cc", "property": "magnetic ground state among collinear orders", "method": {"name": "r²SCAN+U (U = 1 eV on V)", "program": "dft", "known_error": "On oxides and halides with a U in our tests, it told rightly whether a magnet has a net moment or is an antiferromagnet in 158 of 184, missed measured ordered moments by 0.3 μB on average, and gave an order to 10 of 11 that really have none. Its competing phases and elements may have used one too. Put on one zero, their energies agreed within 0.13 meV per atom in nine of ten, but about one magnetic run in fifty ended in another state."}, "notes": ["The moments are spins alone, and a site's is that within a sphere whose radius is about 0.4 of its atom's shortest bond.", "A label such as O1 counts that element's sites, in the structure's order.", "A U can give moments to a compound with one d electron that really has none, as it does the metal SrVO₃, and VO₂, whose ions really pair."], "caution": "Some of these results are doubtful; see the notes after them.", "structure": {"cell": {"a": 7.361, "b": 15.831, "c": 6.732, "beta": 120.66}, "sites": [["Sr", "4a", 0, 0.042, 0], ["Sr", "4a", 0.0019, 0.3756, 0.4988], ["V", "4a", 0.2283, 0.2453, 0.2283], ["P", "4a", 0.0019, 0.1638, 0.5028], ["P", "4a", 0.0027, 0.4221, 0.0016], ["O", "4a", 0.0033, 0.2095, 0.0089], ["O", "4a", 0.1093, 0.1075, 0.7177], ["O", "4a", 0.1265, 0.3629, 0.217], ["O", "4a", 0.1607, 0.2227, 0.4806], ["O", "4a", 0.1652, 0.4765, 0.9871], ["O", "4a", 0.3389, 0.0251, 0.518], ["O", "4a", 0.3468, 0.275, 0.0242], ["O", "4a", 0.3824, 0.1365, 0.285], ["O", "4a", 0.3921, 0.3927, 0.7886]], "relaxed_in": "r²SCAN+U (U = 1 eV on V)", "starting_structure": "a calculated one from the Materials Project"}, "values": {"magnetic_order": "ferromagnetic", "kind_of_order_is_decided_in_this_method": false, "net_moment_μB_per_formula_unit": 1.0, "magnetisation_T": 0.069, "site_moments_μB": {"V": 0.75, "O1": -0.1}, "list_of_orders": [{"order": "spins opposed in none of the V–V pairs at 3.50 Å, all at 6.13 Å and half at 8.47 Å", "energy_meV_per_magnetic_atom": -0.3}, {"order": "parallel spins", "energy_meV_per_magnetic_atom": 0}, {"order": "spins opposed in none of the V–V pairs at 3.50 Å, none at 6.13 Å and all at 8.47 Å", "energy_meV_per_magnetic_atom": 0.0}, {"order": "spins opposed in half of the V–V pairs at 3.50 Å, half at 6.13 Å and half at 8.47 Å", "energy_meV_per_magnetic_atom": 0.9}, {"order": "spins opposed in all of the V–V pairs at 3.50 Å, all at 6.13 Å and none at 8.47 Å", "energy_meV_per_magnetic_atom": 1.7}]}, "ground_state": {"method": "r²SCAN+U", "program": "dft", "energy_above_hull_meV_per_atom": 0}, "notes_on_the_results": {"notes": ["By their coarse meshes of k-points, the list's energies can be several meV off.", "The magnetic order is undecided, since the lowest states are too close to rank with confidence. One of them has opposed spins and no net moment, and the values are for another.", "No state is clearly lower than this one, of those found from 11 collinear starts. The list's distances and energies, per V, are from rougher runs with fewer k-points, on the structure relaxed from parallel spins. With the full k-points, and relaxed only where that promised a gain, the best other state lies 0.3 meV per V lower. That is so slight that parallel spins are shown by convention. The gap depends on the order: in r²SCAN+U and on the same k-points, another state, with opposed spins and no net moment, has a gap that is 0.11 eV wider. In the rougher runs, an opposed order at +1.7 meV per V has a gap in r²SCAN+U that is 0.38 eV wider than parallel spins'. The list leaves out further states, from +1.0 up.", "The electrons with a U may settle in several states, and this is the lowest that a search found in this cell."]}}